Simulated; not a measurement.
{"formula": "B", "space_group": "R-3m", "property": "point defect", "of": {"defect": "interstitial Cu"}, "method": {"name": "HSE06 supercell at one k-point, with the atoms held where r²SCAN left them after a search in PBEsol, and corrected for its size", "program": "VASP 6.6.1, with our DFT code for the band gap and the permittivities, and pydefect 0.10.1 for the correction", "known_error": "This sort of defect wasn't checked systematically, but donors' levels deeper than 0.1 eV were 0.3 eV from measured ones on average, and anion vacancies' 0.5 eV."}, "notes": ["Charges from +3 to −1 were calculated, in a supercell of 96 atoms whose images lie 9.8 Å apart. There, at one mean-value k-point, away from Γ, VASP relaxed eleven defect structures with PBEsol, and then, with r²SCAN, the best at each charge that the defect held. A relaxation stops, often at its first step in the second functional, once it is predicted to gain under 4 meV more in the first or 8 meV in the second, and that gain is counted. One that runs out of steps may have up to 50 meV left. The size correction (after Kumagai and Oba) uses a static permittivity of 7.4 to 10.1 by axis.", "Where Cu has a partly filled d or f shell, its levels are less sure, since its structures and spins are r²SCAN's, and a hybrid too can misplace such a shell.", "Only the nearest neighbours are listed, so longer bonds may be left out.", "The remaining notes are on the crystal's structure and ground state.", "The gap in r²SCAN is typically 20 to 30% too narrow, by our tests."], "caution": "Some of these results are doubtful; see the notes after them.", "structure": {"cell": {"a": 4.899, "c": 12.514}, "sites": [["B", "18h", 0.1185, 0.8815, 0.3914], ["B", "18h", 0.1371, 0.8629, 0.1424]], "relaxed_in": "r²SCAN", "starting_structure": "a measured one from the Crystallography Open Database"}, "values": {"host_band_gap_eV": 2.1, "stable_charges": [1, 0], "further_charges_may_be_stable": true, "transition_levels": [{"charges": "+1/0", "above_valence_band_eV": null, "below_conduction_band_eV": null}]}, "ground_state": {"method": "r²SCAN", "program": "our DFT code", "energy_above_hull_meV_per_atom": 0, "magnetic_order": "none"}, "notes_on_the_results": {"notes": ["VASP then ran HSE06 on three of the defect's structures and on the perfect cell, with the atoms held. Those are the states that were stable in r²SCAN or might become so, and the hybrid hasn't tested any other charge. The valence-band top is the perfect cell's highest level, moved by r²SCAN's step from its k-point to the true top, and the gap of 2.1 eV is HSE06's by our DFT code.", "As the Fermi level rises through the gap, the defect's charge goes from +1 to 0. (+1/0) isn't settled: at a charge of 0, no state was found that holds its electron, but with a calculated band mass of 1.6 free-electron masses that would be bound too tightly for a hydrogen-like model. It isn't known whether the defect can turn negative.", "Counting from the valence-band top, the study from r²SCAN's energies, in the same gap, has (+1/0) not settled.", "At a charge of +1, it has 12 B at 2.14 to 2.61 Å.", "In HSE06 some of the charge is in a band at a charge of 0, so that state is left out.", "These further numbers aren't settled. A state at a charge of 0 isn't counted, since some of the charge is in a band. If it is counted, then by HSE06's own states, at +1, 0 and −1, (+1/0) lies 0.24 eV below the conduction-band bottom. The energy of so spread an electron depends on the cell. At its one k-point, the perfect crystal's lowest empty level lies 0.26 eV above the conduction-band bottom, and the electron gains up to 0.19 eV by exchange with itself.", "The remaining notes are on the crystal's structure and ground state.", "Learned potentials relaxed some other structures of this formula and put them higher, and DFT didn't calculate them, so one may still be lower."]}, "run_times": {"this_property": ["Our DFT code, r²SCAN single point (12 atoms, 5×5×5 k-mesh): 3 s on 4 vCPUs (AMD EPYC).", "Our DFT code, HSE06 single point with band energies (12 atoms, 5×5×5 k-mesh, bands at 5 k-points): 15 s on 16 vCPUs (AMD EPYC).", "Our DFT code, r²SCAN single point with band energies (12 atoms, 6×6×6 k-mesh, bands at 4 k-points): 8 s on 4 vCPUs (Intel Xeon).", "Our DFT code, r²SCAN DFPT Γ-point phonons, permittivity and Born charges with their ground state (12 atoms, 6×6×6 k-mesh, 6×6×6 k-mesh for the density and further k-points of its own for the field's response): 7 s on 16 vCPUs (AMD EPYC).", "pydefect, finite-size charge corrections, 14 runs: 2 s each on 4 vCPUs, summing to 28 s.", "Its runs, timed or not, include those on the perfect crystal, and the semilocal search for the defect's structures."]}}